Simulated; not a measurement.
{"formula": "Bi2O3", "space_group": "P2_1/c", "property": "point defect", "of": {"defect": "Cr on Bi's site", "site": ["Bi", "4e", 0.0239, 0.1822, 0.3624]}, "method": {"name": "r²SCAN supercell at one k-point, searched from several starting structures in PBEsol, corrected for its size, and set against HSE06's band edges", "program": "VASP 6.6.1, with our DFT code for the band edges and the permittivity, and pydefect 0.10.1 for the correction", "known_error": "Twenty-nine levels of Ti to Cu, nearly all in tetrahedral semiconductors, were 0.2 eV from measured ones on average, but both in gaps of over 3.5 eV were 0.8 too high; formation energies were 0.5 eV off for Schottky and Frenkel pairs, nearly all in halides, and a like calculation of neutral oxygen vacancies was 0.8 eV off."}, "notes": ["The band edges are HSE06's, by our DFT code, 3.4 eV apart. Aligned by the mean electrostatic potential, HSE06's valence-band top lies 0.45 eV below r²SCAN's, and its conduction-band bottom 0.18 eV above r²SCAN's, whose gap is 2.74 eV with the supercell's settings. These values leave out spin–orbit coupling, which narrows the ground state's gap by 0.28 eV. Unless it is said below, a deep level stays put while those edges move, so its depth changes by that edge's shift.", "The remaining notes are on the crystal's structure and ground state.", "With spin–orbit coupling a gap in r²SCAN is usually too narrow, so it needn't be nearer the real one than the gap without."], "caution": "Some of these results are doubtful; see the notes after them.", "values": {"stable_charges": null, "transition_levels": null, "formation_energy_with_fermi_level_at_valence_band_top_eV": null, "formation_energy_with_fermi_level_in_mid_gap_eV": null}, "structure": {"cell": {"a": 5.869, "b": 8.224, "c": 7.514, "beta": 112.92}, "sites": [["Bi", "4e", 0.0239, 0.1822, 0.3624], ["Bi", "4e", 0.4588, 0.5418, 0.723], ["O", "4e", 0.2321, 0.5287, 0.991], ["O", "4e", 0.265, 0.5478, 0.373], ["O", "4e", 0.2771, 0.1964, 0.2086]], "relaxed_in": "r²SCAN", "starting_structure": "a measured one from the Crystallography Open Database"}, "ground_state": {"method": "r²SCAN", "program": "our DFT code", "energy_above_hull_meV_per_atom": 0, "magnetic_order": "none"}, "notes_on_the_results": {"notes": ["Charges from +3 to −3 were calculated, in a supercell of 60 atoms whose images lie 10.1 Å apart. There, at one mean-value k-point, away from Γ, VASP relaxed 42 defect structures with PBEsol, and then, with r²SCAN, the best at each charge that the defect held. A relaxation stops, often at its first step in the second functional, once it is predicted to gain under 4 meV more in the first or 8 meV in the second, and that gain is counted. One that runs out of steps may have up to 50 meV left. The size correction (after Kumagai and Oba) uses a static permittivity of 22 to 42 by axis. Of two sites it is on the one that is lowest at a charge of +3, by 0.08 eV in PBEsol. Its other charges were started only there, and on another site its levels may differ.", "The defect's levels aren't settled, since at a charge of −1 a run didn't finish or didn't settle.", "The study goes on without counting those runs of the defect, so none of the numbers below is settled. As the Fermi level rises through the gap, the defect's charge goes from +3 to +1, then 0, then −1, then −3. (+3/+1) lies 1.46 eV above the valence-band top and 1.91 eV below the conduction-band bottom. It takes more than one electron at once, but there the charge +2 lies 0.01 eV higher, so near that a negative U isn't shown. (+1/0) lies 1.80 eV above the valence-band top and 1.57 eV below the conduction-band bottom. (0/−1) lies 2.76 eV above the valence-band top and 0.61 eV below the conduction-band bottom. (−1/−3) lies 2.87 eV above the valence-band top and 0.50 eV below the conduction-band bottom. It takes more than one electron at once (negative U), and there the charge −2 lies 0.37 eV higher.", "At a charge of +3, it has 4 O at 1.62 to 1.69 Å, where Bi had 4 O at 2.12 to 2.52 Å, and lies 0.5 Å off the site, and one O atom has moved 1.4 Å towards the defect's site. At a charge of +1, with two unpaired electrons and 89% of the atoms' spin on one Cr, it has 5 O at 1.78 to 2.13 Å, where Bi had 4 O at 2.12 to 2.52 Å, and lies 0.5 Å off the site, and one O atom has moved 0.9 Å towards the defect's site. At a charge of 0, with three unpaired electrons and 95% of the atoms' spin on one Cr, it has 5 O at 1.87 to 2.14 Å, where Bi had 4 O at 2.12 to 2.52 Å, and lies 0.4 Å off the site. At a charge of −1, with four unpaired electrons and 92% of the atoms' spin on one Cr, it has 5 O at 2.01 to 2.25 Å, where Bi had 4 O at 2.12 to 2.52 Å, and lies 0.3 Å off the site. At a charge of −3, with four unpaired electrons and 92% of the atoms' spin on one Cr, it has 5 O at 2.01 to 2.22 Å, where Bi had 4 O at 2.12 to 2.52 Å, and one O atom has moved 1.3 Å off its site.", "Formation energy, not settled: 1.42 eV with the Fermi level in mid-gap (−3.18 eV at the valence-band top and −0.06 eV at the conduction-band bottom), under the conditions of growth that favour the defect most, with chemical potentials, counted from the elements at 0 K, of −2.88 eV for Cr and 0.00 eV for Bi, in equilibrium with solid Cr₂O₃ from the Materials Project. Where the energy is below zero, the defect would form until it had moved the Fermi level.", "At a charge of 0 the defect can capture a hole from the valence-band top, which frees 1.80 eV. Its luminescence isn't settled, since its levels aren't, so these numbers are only for information. The atoms then move, by 4.7 amu^½ Å in mass-weighted distance, and give 1.20 eV to phonons, so the emission peaks at 0.60 eV. Of that relaxation, 0.29 eV is the correction for the cell's size, mostly for the ions' polarisation beyond it. The motion and its forces are only those within the cell. By the forces that set off that motion, the phonons' mean energy is 44 meV, and so the Huang–Rhys factor is 27. That makes the band 0.54 eV wide at half its height in the cold, and 0.65 eV at 300 K. The two states' parabolas cross 0.08 eV up, which is the classical barrier to capture without light. Any error in HSE06's gap passes into these energies.", "At a charge of −1 at least one starting structure didn't settle, or rearranged the whole cell, and is left out. Where Cr has a partly filled d or f shell, its levels are less sure, since r²SCAN misplaces such a shell.", "Places off the site weren't searched at a charge of +3, and so small an ion may lie lower at one. Only the nearest neighbours are listed, so longer bonds may be left out.", "The remaining notes are on the crystal's structure and ground state.", "Without spin–orbit coupling, a wide gap in r²SCAN of an oxide of Bi is typically within about 10% of the measured edge of absorption."]}, "run_times": {"this_property": ["Our DFT code, r²SCAN single point (20 atoms, 36 k-points): 8 s on 4 vCPUs (Intel Xeon).", "Our DFT code, HSE06 single point with band energies (20 atoms, 36 k-points, bands at 4 k-points): 87 s on 16 vCPUs (AMD EPYC).", "Our DFT code, r²SCAN single point with band energies (20 atoms, 60 k-points, bands at 4 k-points): 14 s on 4 vCPUs (Intel Xeon).", "Our DFT code, r²SCAN DFPT Γ-point phonons, permittivity and Born charges with their ground state (20 atoms, 48 k-points, 48-point k-mesh for the density and further k-points of its own for the field's response): 55 s on 16 vCPUs (AMD EPYC).", "pydefect, finite-size charge corrections, 41 runs: 2 to 3 s each on 4 vCPUs, summing to 95 s.", "Its runs, timed or not, include those on the perfect crystal, and any on an element, but not those behind its hull of competing phases."]}}